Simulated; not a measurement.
{"formula": "ThGa2", "space_group": "P6/mmm", "property": "orbital make-up of the electronic states", "method": {"name": "r²SCAN, with Löwdin's projections of the states", "program": "our DFT code", "known_error": "In our tests on 61 crystals, our DFT code and VASP agreed within 0.05 eV on a centre and 1 point on a share nine times in ten, but another choice of orbitals often changes a share by 10 to 60% of itself, and typically moves a centre by 0.1 eV, or by 0.3 for an early metal's d and 0.7 for a metal's p."}, "notes": ["Our DFT code projects the states on free atoms' orbitals, made orthogonal by Löwdin's method, and our own script averages over energy, so counts and shares are approximate.", "A shell's centre is the mean energy of the middle 80% of its filled states, over all its element's atoms, and its marks are the means around their 10% and 90% points. Its count includes its share of the bonds, so a formally empty shell has one too.", "Energies are from the Fermi level, and states are counted down to −12 eV, or −17 for Th 6d, Ga 4s and Ga 4p. A shell may have gaps between its marks, so its centre is a mean and needn't be a level. Weight in a distant band can pull a mark far out, and the centre too.", "Densities of states are of both spins, and are converged to about 5%, except beside narrow peaks and in dips. Those at the Fermi level are averaged over about 0.1 eV, so beside a steep edge they take in its tail.", "The rest of the states lies in shells that aren't named, such as most elements' outer s, or in no orbital, as between the atoms. Most metals' empty p shells aren't projected on, so their neighbours' counts and shares take in part of that weight.", "The d shell of Th is wide enough to take in part of the neighbours' states, so its weight in the filled states and at the Fermi level can be too high.", "The f shell of Th is empty in the free atom, so its count is mixed in from other states, and its weight in the filled states and at the Fermi level depends much on the projection.", "These states are calculated without spin–orbit coupling, which would split Th 5f and Th 6d.", "The remaining notes are on the crystal's structure and ground state.", "A real form can lie above another if it is made at high pressure or temperature. DFT can also misrank two forms, as r²SCAN puts rutile above anatase, and hcp Co above bcc."], "values": {"filled_shells": {"Th 6d": {"electrons_per_atom": 2.8, "centre_eV": -2.37, "lower_mark_eV": -7.2, "upper_mark_eV": -0.7}, "Th 5f": {"electrons_per_atom": 0.4, "centre_eV": -1.84, "lower_mark_eV": -5.2, "upper_mark_eV": -0.4}, "Ga 4s": {"electrons_per_atom": 0.9, "centre_eV": -7.49, "lower_mark_eV": -9.5, "upper_mark_eV": -4.0}, "Ga 4p": {"electrons_per_atom": 2.2, "centre_eV": -3.15, "lower_mark_eV": -7.5, "upper_mark_eV": -1.3}}, "states_at_the_fermi_level_per_eV_per_atom": 0.19, "mean_states_per_eV_per_atom_in_ranges_from_the_fermi_level": {"−1.5 to 0 eV": 0.45, "−0.3 to 0 eV": 0.12, "0 to 0.3 eV": 0.39, "0 to 1.5 eV": 0.93}, "shares_at_the_fermi_level_percent": {"Th 6d": 36, "Th 5f": 31, "Ga 4p": 20, "Ga 4s": 9, "the rest": 4}, "states_at_the_fermi_level_per_eV_per_atom_of_its_element": {"Th 6d": 0.2, "Th 5f": 0.17, "Ga 4s": 0.024, "Ga 4p": 0.057}}, "structure": {"cell": {"a": 4.232, "c": 4.292}, "sites": [["Th", "1a", 0, 0, 0], ["Ga", "2d", "1/3", "2/3", 0.5]], "relaxed_in": "r²SCAN", "starting_structure": "a measured one from the Crystallography Open Database"}, "ground_state": {"method": "r²SCAN", "program": "our DFT code", "energy_above_hull_meV_per_atom": 6, "magnetic_order": "none"}, "notes_on_the_results": {"notes": ["Within 1.5 eV of the Fermi level the density of states, per eV and atom and averaged over about 0.1 eV, is highest (1.89) at the upper end of that range. Within 1.5 eV of the Fermi level it is lowest (0.11) at −0.15 eV.", "The remaining notes are on the crystal's structure and ground state.", "The crystal lies 6 meV per atom above another structure of this formula, a measured one (COD 1522653) in space group I4_1/amd."]}, "run_times": {"this_property": ["Our DFT code, r²SCAN single point with density of states (3 atoms, 800 k-points, 4,860-point k-mesh for the density of states): 15 s on 4 vCPUs (AMD EPYC)."]}}